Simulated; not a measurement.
{"formula": "La4Mg3Rh2", "space_group": "P2/m", "property": "plasma frequency and Fermi velocity", "method": {"name": "r²SCAN", "program": "The DFT code and BoltzTraP2 26.3.1", "known_error": "In our tests on 28 metals, its plasma frequencies missed the measured ones by 13% in the median and were mostly too high, most of all in the magnets Fe and FeSn, at 1.7 and 2.6 times the measured."}, "notes": ["BoltzTraP2 interpolated the bands from 1647 irreducible k-points. The sums over the Fermi surface are at 300 K, without spin–orbit coupling. The plasma frequency is Drude's, unscreened. All electrons are taken to have one mean free path λ, which isn't calculated. Correlations that make electrons heavier are left out."], "structure": {"cell": {"a": 7.82, "b": 3.926, "c": 8.594, "beta": 107.76}, "sites": [["La", "2m", 0.0818, 0, 0.7161], ["La", "2m", 0.3979, 0, 0.172], ["Mg", "1b", 0, 0.5, 0], ["Mg", "2n", 0.3045, 0.5, 0.5104], ["Rh", "2n", 0.3235, 0.5, 0.8705]], "relaxed_in": "r²SCAN", "starting_structure": "a calculated one, made by putting other elements into a structure from the Materials Project or the Crystallography Open Database and relaxing it with the learned potential PET-OMat"}, "values": {"plasma_frequency_eV": 2.6, "rms_fermi_velocity_1e5_m_per_s": 3.39, "resistivity_times_mean_free_path_1e-16_ohm_m2": 26.1, "lowest_plasma_frequency_eV": 1.87, "highest_plasma_frequency_eV": 3.25, "resistivity_times_mean_free_path_along_best_axis_1e-16_ohm_m2": 17.0, "resistivity_times_mean_free_path_along_worst_axis_1e-16_ohm_m2": 45.5}, "ground_state": {"method": "r²SCAN", "program": "dft", "energy_above_hull_meV_per_atom": 17, "magnetic_order": "none"}, "notes_on_the_results": {"notes": ["The plasma frequency is 3.25 eV along b, 2.49 at 2° from the normal to the bc plane and 1.87 at 2° from c, with a root mean square of 2.60. On their own k-mesh, these sums have 0.63 states per eV and atom at the Fermi level.", "The resistivity times λ is 17.0 × 10⁻¹⁶ Ω m² along b, 29.2 at 4° from the normal to the bc plane and 45.5 at 4° from c, with a harmonic mean of 26.1."]}, "run_times": {"this_property": ["r²SCAN single point with band energies, 7 runs (9 atoms, 192 k-points): from 14 s (bands at 88 k-points) to 43 s (bands at 1,647 k-points) on 16 vCPUs (AMD EPYC), summing to 2.7 min.", "BoltzTraP2, band interpolation and Boltzmann transport, 4 runs (9 atoms, 7 bands): from 4 s (88 irreducible k-points) to 15 s (1,647 irreducible k-points) on 4 vCPUs (AMD EPYC), summing to 28 s.", "Together these used 45 vCPU-minutes."]}}